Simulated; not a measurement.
{"formula": "Ba3CdNb2O9", "space_group": "P-3m1", "property": "refractive index and optical absorption", "method": {"name": "r²SCAN by independent particles, moved to HSE06's gap, without excitons, local fields, phonons or spin–orbit coupling", "program": "dft", "known_error": "In our tests on 54 crystals with direct gaps over 1.2 eV, it missed the refractive index measured below the gap by 3% on average, while Abbe numbers were about a quarter too high, and absorption near the edge was often only half the measured."}, "notes": ["The onsets share the error of HSE06's gap. In our tests on 35 oxides of early transition metals to which it gave over 4 eV, HSE06's gap was always wider than the measured one, mostly an edge of absorption, by 1.0 eV on average.", "The remaining notes are on the crystal's structure and ground state.", "In a wide-gap oxide of Ti, V, Nb, Ta, Mo or W, the gap in r²SCAN is typically 0 to 15% below the measured edge of absorption, by our tests."], "structure": {"cell": {"a": 5.891, "c": 7.273}, "sites": [["Ba", "1a", 0, 0, 0], ["Ba", "2d", "1/3", "2/3", 0.3323], ["Cd", "1b", 0, 0, 0.5], ["Nb", "2d", "1/3", "2/3", 0.8299], ["O", "3e", 0.5, 0, 0], ["O", "6i", 0.1766, 0.8234, 0.6859]], "relaxed_in": "r²SCAN", "starting_structure": "a calculated one from the Materials Project"}, "values": {"refractive_index_at_long_wavelengths": 2.1, "electronic_permittivity": 4.41, "refractive_index_at_589_nm": 2.15, "refractive_index_at_589_nm_by_polarisation": {"across c": 2.16, "along c": 2.14}, "birefringence_at_long_wavelengths": 0.021, "birefringence_at_589_nm": 0.023, "abbe_number": 30, "onset_of_direct_absorption_at_1_per_μm_eV": 4.72, "onset_above_band_gap_eV": 0.23, "onset_of_direct_absorption_at_10_per_μm_eV": 4.91, "direct_absorption_at_589_nm_per_μm": 0, "efficiency_of_an_ideal_solar_cell_0.5_μm_thick_by_direct_absorption_percent": 0.0}, "ground_state": {"method": "r²SCAN", "program": "dft", "energy_above_hull_meV_per_atom": 0, "magnetic_order": "none"}, "notes_on_the_results": {"notes": ["Every transition is moved up by 1.01 eV, which makes the least direct gap 4.62 eV, as in HSE06. The band gap in HSE06 is 4.49 eV, and without phonons nothing is absorbed between the two.", "The transition across r²SCAN's least direct gap, at A, is weak: its Kane energy 2|p|²/m is 0.31 eV, as a mean over polarisations (0.47 across c and 0.00 along c). That is summed over the 2 transitions within about 0.03 eV of the lowest. The first transition at that point whose mean Kane energy is 1 eV or more lies 1.17 eV higher.", "Some polarisation reaches 1 per μm at 4.69 eV, and at 4.79 eV all of them do, a spread of 0.11 eV. By axis, it is first reached at 4.69 eV across c and 4.79 eV along c.", "Up to 12 eV, the mean ε₂, smoothed by 0.1 eV, has peaks of 6.4 at 6.1 eV, 6.0 at 6.8 eV and 6.0 at 9.2 eV."]}, "run_times": {"this_property": ["HSE06 single point with band energies (15 atoms, 36 k-points, bands at 3 k-points): 20 s on 16 vCPUs (AMD EPYC).", "r²SCAN single point with independent-particle optics (15 atoms, 100 k-points, 137 bands, k·p interpolation between the k-points): 63 s on 4 vCPUs (Intel Xeon).", "r²SCAN single point with independent-particle optics (15 atoms, 100 k-points, 1 k-point for the optics, 52 empty bands): 21 s on 4 vCPUs (Intel Xeon).", "Together these used 11 vCPU-minutes."]}}